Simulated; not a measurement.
{"formula": "AlNbVO6", "space_group": "P4_2nm", "property": "lattice thermal conductivity", "of": {"temperature_K": 300}, "method": {"name": "harmonic phonons by finite displacements in r²SCAN+U", "program": "Our DFT code for the forces and phonopy 4.13 for the interpolation, with our own scripts for the force constants and sums", "known_error": "In our tests of r²SCAN, 11 of 136 crystals with a measured structure had an imaginary mode, and in 7 crystals whose lowest mode was at 20i to 73i cm⁻¹, VASP's lay within 9 cm⁻¹ of it."}, "notes": ["The remaining notes are on the crystal's structure and ground state.", "r²SCAN+U can choose the wrong magnetic order, or give one to a crystal that really has none.", "A U can give moments to a compound with one d electron that really has none, as it does the metal SrVO₃, and VO₂, whose ions really pair."], "caution": "Some of these results are doubtful; see the notes after them.", "values": {"conductivity_W_per_m_K": null}, "structure": {"cell": {"a": 4.53, "c": 8.875}, "sites": [["Al", "2a", 0, 0, 0], ["Nb", "2a", 0, 0, 0.3392], ["V", "2a", 0, 0, 0.6703], ["O", "4c", 0.1903, 0.1903, 0.8354], ["O", "4c", 0.2026, 0.2026, 0.1603], ["O", "4c", 0.2044, 0.2044, 0.4982]], "relaxed_in": "r²SCAN+U (U = 1 eV on V)", "starting_structure": "a calculated one from the Alexandria database"}, "ground_state": {"method": "r²SCAN+U", "program": "our DFT code", "energy_above_hull_meV_per_atom": 36, "magnetic_order": "antiferromagnetic"}, "notes_on_the_results": {"notes": ["No conductivity was calculated, since the Boltzmann equation needs every phonon to be real.", "There are imaginary modes at 4 of the 6 wavevectors that were calculated. The lowest calculated mode is 136i cm⁻¹ at Γ. It has 44% of its kinetic energy on Nb, 28% on V and 28% on O, and moves the atoms mostly perpendicular to c. So the crystal would distort at 0 K, unless zero-point motion prevents it. Heat can make such a structure stable, which harmonic phonons can't show."]}, "run_times": {"this_property": ["Our DFT code, r²SCAN+U single point (18 atoms, 128 k-points, spin-polarised): 42 s on 4 vCPUs (AMD EPYC).", "Our DFT code, r²SCAN+U single point, 74 runs (spin-polarised): from 16 s (18 atoms, 128 k-points) to 74 s (36 atoms, 64 k-points) on 16 vCPUs (AMD EPYC), summing to 55 min.", "Our DFT code, PBEsol+U single point, 5 runs (18 atoms, spin-polarised): from 7 s (36 k-points, light settings) to 22 s (192 k-points) on 4 vCPUs (AMD EPYC), summing to 64 s.", "Our DFT code, PBEsol+U search for the lowest filling of the orbitals, 2 runs (18 atoms, 18 k-points, spin-polarised, light settings): 9 to 26 s each on 4 vCPUs (AMD EPYC).", "Our DFT code, PBEsol+U relaxation (18 atoms, 75 k-points, spin-polarised, 6 steps): 14 s on 16 vCPUs (AMD EPYC).", "Our DFT code, PBEsol+U single point with band energies, 3 runs (18 atoms, 192 k-points, spin-polarised): from 15 s (bands at 30 k-points) to 25 s (bands at 89 k-points) on 16 vCPUs (AMD EPYC), summing to 59 s.", "Our DFT code, PBEsol+U DFPT permittivity and Born charges with their ground state (18 atoms, 72 k-points, further k-points of its own for the field's response, spin-polarised): 35 s on 16 vCPUs (AMD EPYC).", "phonopy, phonon spectrum and thermal properties from given force constants (18 atoms): 5 s on 4 vCPUs (Intel Xeon).", "phonopy, phonon density of states from given force constants (18 atoms): 2 s on 4 vCPUs (Intel Xeon).", "Together these used 15 vCPU-hours."]}}